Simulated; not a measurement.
{"formula": "Li8ThSe6", "space_group": "R-3", "property": "electric field gradients and quadrupole couplings", "method": {"name": "r²SCAN", "program": "dft", "known_error": "In our tests on 74 crystals, 83 quadrupole couplings of various elements lay typically 10% from the measured ones, and within 25% four times in five, though small ones can be far off."}, "notes": ["The gradients are for atoms at rest. Vzz is the tensor's principal value of largest size. A coupling is the size of eQVzz/h, for the isotope's tabulated quadrupole moment Q (Stone, IAEA, INDC(NDS)-0833, 2021). A site's number counts its element's sites in the structure's order.", "Spin–orbit coupling is left out, which can move the gradients at and beside Th. In our tests it moved some heavy elements' by next to nothing, and Bi's in Bi₂Se₃ by over half.", "We haven't compared a gradient at Th with measurement, so the known error doesn't cover it.", "The remaining notes are on the crystal's structure and ground state.", "The gap in r²SCAN is typically 20 to 30% too narrow, by our tests.", "With spin–orbit coupling a gap in r²SCAN is usually too narrow, so it needn't be nearer the real one than the gap without."], "values": {"sites": {"Li1": {"Vzz_1e21_V_per_m2": 0.007, "asymmetry": 0.0, "Vzz_axis": "along c", "isotope": "7Li", "quadrupole_coupling_size_MHz": 0.0066, "highest_NQR_line_MHz": 0.0033}, "Li2": {"Vzz_1e21_V_per_m2": -0.017, "asymmetry": 0.54, "Vzz_axis": "at 24° to its shortest bond (to Se)", "isotope": "7Li", "quadrupole_coupling_size_MHz": 0.017, "highest_NQR_line_MHz": 0.009}, "Th": {"Vzz_1e21_V_per_m2": -2.0, "asymmetry": 0.0, "isotope": "229Th", "quadrupole_coupling_size_MHz": 150, "highest_NQR_line_MHz": 45.0}, "Se": {"Vzz_1e21_V_per_m2": -2.62, "asymmetry": 0.38}}}, "structure": {"cell": {"a": 7.217, "c": 20.467}, "sites": [["Li", "6c", 0, 0, 0.3366], ["Li", "18f", 0.0059, 0.3469, 0.876], ["Th", "3a", 0, 0, 0], ["Se", "18f", 0.0034, 0.3406, 0.7486]], "relaxed_in": "r²SCAN", "starting_structure": "a calculated one from the Alexandria database"}, "ground_state": {"method": "r²SCAN", "program": "dft", "energy_above_hull_meV_per_atom": 3, "magnetic_order": "none"}, "run_times": {"this_property": ["r²SCAN single point with electric field gradients (15 atoms, 5×5×5 k-mesh): 16 s on 4 vCPUs (Intel Xeon)."]}}